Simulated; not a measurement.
{"material": "amorphous Zn₅₅Sn₂₁Ga₁₃Al₁₁ oxide", "nominal_atomic_percent": {"Al": 4.72, "Ga": 5.58, "O": 57.08, "Sn": 9.01, "Zn": 23.61}, "how_its_cells_were_made": "The learned potential PET-MAD-S 1.6 cooled 6 melts of about 99 atoms (starting temperature 3100 to 3500 K) at 69 to 230 K/ps, with its pressure corrected to DFT's, to 45% of their starting temperature, and then to 300 K in a few ps. VASP, in r²SCAN+rVV10 without spin, then relaxed each glass's atoms and volume at 0 K. Springs kept the hot anions from pairing. So fast a quench leaves more disorder than a real glass has, and the composition may really crystallise or unmix.", "cell": "Number 3 of 6. One cell's values scatter about the glass's.", "atoms_in_the_cell": {"Al": 5, "Ga": 5, "O": 56, "Sn": 9, "Zn": 23}, "structure": {"method": "A learned potential's quench, last relaxed in r²SCAN+rVV10 by our DFT code.", "cubic_cell_side_angstrom": 10.495, "positions_angstrom": {"Al": [[4.11, 8.36, 2.53], [1.11, 7.74, 3.62], [0.89, 3.04, 3.56], [8.88, 8.41, 4.65], [8.98, 6.78, 10.02]], "Ga": [[3.8, 7.33, 5.59], [4.93, 4.56, 6.92], [4.53, 5.65, 0.98], [1.87, 8.5, 7.87], [10.27, 3.32, 6.39]], "O": [[7.92, 7.88, 0.49], [8.2, 2.69, 1.84], [4.33, 8.76, 4.23], [7.75, 2.0, 4.68], [6.33, 5.33, 7.8], [1.62, 9.46, 4.3], [4.93, 6.79, 2.41], [0.53, 10.14, 0.96], [8.64, 7.02, 8.35], [3.68, 6.47, 10.04], [4.15, 0.83, 8.35], [8.23, 5.56, 2.47], [6.36, 0.64, 10.36], [8.78, 10.04, 9.5], [9.21, 10.1, 4.97], [4.8, 1.38, 3.78], [3.55, 5.77, 6.9], [2.42, 1.04, 5.99], [0.82, 3.39, 1.84], [2.64, 1.13, 1.59], [4.87, 9.5, 1.48], [9.67, 2.08, 9.65], [4.44, 2.53, 0.42], [7.73, 8.34, 6.25], [5.5, 10.39, 6.06], [10.19, 1.57, 6.78], [6.15, 5.58, 0.17], [6.58, 2.28, 7.48], [0.39, 1.37, 3.82], [1.53, 3.68, 7.05], [7.37, 8.08, 3.69], [5.49, 6.61, 5.3], [3.38, 8.64, 6.81], [0.64, 6.06, 2.85], [6.01, 8.51, 8.84], [9.99, 8.42, 3.06], [9.1, 5.06, 10.45], [4.11, 3.48, 8.27], [2.34, 6.66, 4.64], [9.42, 4.42, 7.57], [10.1, 7.2, 5.23], [0.55, 9.67, 7.36], [0.04, 7.34, 0.24], [2.44, 3.71, 4.16], [2.4, 7.98, 2.2], [8.37, 0.02, 1.82], [7.79, 5.32, 5.0], [5.01, 3.46, 5.48], [1.5, 4.52, 10.05], [10.24, 3.87, 4.64], [3.42, 4.45, 1.78], [6.03, 4.29, 2.84], [1.84, 1.83, 9.44], [7.12, 3.14, 9.88], [1.23, 6.79, 7.93], [2.55, 9.02, 9.49]], "Sn": [[0.54, 0.17, 5.57], [6.04, 1.72, 5.57], [2.42, 2.98, 0.63], [6.55, 6.22, 3.56], [2.7, 2.1, 7.65], [7.46, 4.35, 1.03], [9.49, 8.93, 1.2], [5.45, 2.09, 9.24], [8.24, 1.31, 0.25]], "Zn": [[2.08, 0.11, 10.37], [10.04, 6.6, 7.09], [4.66, 0.92, 1.76], [3.65, 10.45, 4.93], [2.44, 5.45, 3.06], [6.32, 9.14, 0.24], [2.03, 7.7, 0.29], [5.56, 6.67, 9.11], [7.27, 6.48, 6.53], [6.21, 8.89, 5.05], [8.81, 0.86, 3.51], [4.75, 9.57, 7.86], [4.36, 3.33, 3.54], [7.75, 3.66, 3.81], [7.66, 3.84, 8.09], [2.52, 5.53, 8.68], [7.93, 8.89, 8.15], [10.32, 3.82, 9.3], [9.59, 5.67, 4.04], [0.25, 5.26, 1.15], [2.21, 4.92, 5.72], [1.36, 0.07, 2.64], [10.1, 0.56, 8.49]]}}, "density": {"method": "The volume that VASP's r²SCAN+rVV10 gave after the learned potential's quench.", "known_error": "It was 4% from the measured density (root mean square) in 45 oxide glasses and dense films.", "g_per_cm3": 5.68}, "thermal_conductivity": {"method": "Calculated by the harmonic theory of Allen and Feldman, in r²SCAN+rVV10 without spin, by our plane-wave PAW DFT code. That relaxed the cell's atoms again at its volume, to 0.003 eV/Å, and found its force constants by perturbation theory, at 500 eV and Γ. They were interpolated to 4×4×4 wavevectors, with the long-ranged forces of the Born charges. A mode's diffusivity sums its couplings to the others by the heat flux, and we gave that sum's delta function a Gaussian's standard deviation of 1.1 meV, which is four spacings of the lower half of the modes. The modes have Bose–Einstein statistics, and the structure is frozen at every temperature. Anharmonicity, the long free paths of sound waves, any electrons' heat and a film's interfaces are left out.", "known_error": "It usually reads low, and it failed its check on films. For about 55 bulk oxide glasses at room temperature, it gave a median 0.8 of the measured value, and 0.65 to 1.1 for eight in ten. About a quarter of those were measured as diffusivities, which we multiplied by our own heat capacities. For 19 oxide and nitride films the median was 0.8 too, but that range was 0.5 to 1.6, and it predicted the changes between one laboratory's films no better than assuming none. In–Zn and In–Ga–Zn oxides read 0.45 to 0.75, and no oxide of Hf or Zr could be checked. Other temperatures are nearly unchecked, and the cold values can be much lower still, as Si₃N₄'s was at 100 K.", "at_300_k_w_per_m_k": 0.802, "along_x_y_and_z_at_300_k_w_per_m_k": [0.814, 0.798, 0.795], "by_temperature_w_per_m_k": {"100 K": 0.453, "150 K": 0.594, "200 K": 0.69, "250 K": 0.756, "300 K": 0.802, "400 K": 0.859, "500 K": 0.89, "600 K": 0.908}}, "dielectric_response": {"method": "Perturbation theory in r²SCAN+rVV10 by our DFT code, on a shifted 2×2×2 mesh, with the ions' part from the harmonic modes at Γ. One soft mode can dominate that part in a cell.", "known_error": "These weren't themselves checked against measurements. In 356 oxide cells both constants were a median 2% above those of a method in VASP, whose static constant erred by about 25% against measured oxides. That one was 1.6 to 1.8 times too high for five of nine films with much La or Zr, and only 0.4 to 0.6 of the four highest measured constants, those of Nb₂O₅, SrTa₂O₆, LaLuO₃ and a bismuth borate.", "electronic_dielectric_constant": 3.94, "static_dielectric_constant": 15.3, "mean_born_charges_e": {"Al": 2.84, "Ga": 2.85, "O": -2.02, "Sn": 3.88, "Zn": 2.17}}, "notes_on_the_results": {"remarks": ["1 of the 6 melts showed Bragg peaks at first, and ended amorphous only when cooled again, faster."]}, "run_times": ["r²SCAN+rVV10 relaxation, perturbation theory with a field and Allen–Feldman sums in our DFT code (98 atoms): 586 s on 16 vCPUs (AMD EPYC)."]}